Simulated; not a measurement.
{"formula": "LaY2ScBi4", "space_group": "P2/m", "property": "electric field gradients and quadrupole couplings", "method": {"name": "r²SCAN+rVV10", "program": "dft", "known_error": "In our tests on 74 crystals, 83 quadrupole couplings of various elements lay typically 10% from the measured ones, and within 25% four times in five, though small ones can be far off."}, "notes": ["The gradients are for atoms at rest. Vzz is the tensor's principal value of largest size. A coupling is the size of eQVzz/h, for the isotope's tabulated quadrupole moment Q (Stone, IAEA, INDC(NDS)-0833, 2021, and for Bi arXiv:2503.19488). A site's number counts its element's sites in the structure's order. The gradients are calculated with harder PAW data than usual, which can change the gradients at elements other than Bi by about a tenth.", "Spin–orbit coupling is left out, which can move the gradients at and beside Bi. In our tests it moved some heavy elements' by next to nothing, and Bi's in Bi₂Se₃ by over half."], "caution": "Some of these results are doubtful; see the notes after them.", "structure": {"cell": {"a": 7.722, "b": 4.467, "c": 7.737, "beta": 109.47}, "sites": [["La", "1a", 0, 0, 0], ["Y", "1f", 0, 0.5, 0.5], ["Y", "1g", 0.5, 0, 0.5], ["Sc", "1e", 0.5, 0.5, 0], ["Bi", "2m", 0.264, 0, 0.7551], ["Bi", "2n", 0.2633, 0.5, 0.2542]], "relaxed_in": "r²SCAN+rVV10", "starting_structure": "a calculated one from the Alexandria database"}, "values": {"sites": {"La": {"Vzz_1e21_V_per_m2": 0.75, "asymmetry": 0.76, "isotope": "139La", "quadrupole_coupling_size_MHz": 3.74, "highest_NQR_line_MHz": 0.751}, "Y1": {"Vzz_1e21_V_per_m2": -0.55, "asymmetry": 0.57}, "Y2": {"Vzz_1e21_V_per_m2": -0.29, "asymmetry": 0.99}, "Sc": {"Vzz_1e21_V_per_m2": -0.22, "asymmetry": 0.38, "isotope": "45Sc", "quadrupole_coupling_size_MHz": 1.17, "highest_NQR_line_MHz": 0.247}, "Bi1": {"Vzz_1e21_V_per_m2": -15.3, "asymmetry": 0.03, "Vzz_axis": "along its bonds to La and Y", "isotope": "209Bi", "quadrupole_coupling_size_MHz": 156, "highest_NQR_line_MHz": 26.0}, "Bi2": {"Vzz_1e21_V_per_m2": 15.8, "asymmetry": 0.03, "Vzz_axis": "along its bonds to Sc and Y", "isotope": "209Bi", "quadrupole_coupling_size_MHz": 162, "highest_NQR_line_MHz": 26.9}}}, "ground_state": {"method": "r²SCAN+rVV10", "program": "dft", "energy_above_hull_meV_per_atom": 41, "magnetic_order": "none"}, "notes_on_the_results": {"notes": ["By Löwdin's projections, Bi1's p orbital along the axis of Vzz holds 1.32 electrons, and the two across it 1.33 each on average; Bi2's p orbital along the axis of Vzz holds 1.32 electrons, and the two across it 1.31 each on average. These counts move charge from anions to cations, so they compare only between sites with like neighbours, and to about 0.03 electron. In our tests an imbalance of under 0.2 electron followed the gradient poorly.", "At La, Y1, Y2 and Sc, a coarser mesh of k-points may change the gradient by up to a quarter, or by 0.04 × 10²¹ V/m² where it is small.", "Where the asymmetry is near 1, Vzz's sign and axis say little.", "The remaining notes are on the crystal's structure and ground state.", "Spin–orbit coupling takes the ground state's density of states at the Fermi level from 0.12 to 0.16 per eV per atom."]}, "run_times": {"this_property": ["r²SCAN+rVV10 single point with electric field gradients, 2 runs (8 atoms, 800 eV cutoff): 66 s (686 k-points) and 97 s (1,458 k-points) on 16 vCPUs (AMD EPYC).", "r²SCAN+rVV10 single point (8 atoms, 336 k-points): 18 s on 16 vCPUs (AMD EPYC).", "Together these used 48 vCPU-minutes."]}}